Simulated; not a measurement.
{"material": "amorphous Fe₅₀Co₄₀B₁₀", "nominal_atomic_percent": {"B": 10.0, "Co": 40.0, "Fe": 50.0}, "how_its_cells_were_made": "The learned potential PET-OMat-S 1.0 cooled 4 melts of about 100 atoms (starting temperature 2600 to 2800 K) at 73 to 78 K/ps, with its pressure corrected to DFT's, to 45% of their starting temperature, and then to 300 K in a few ps. VASP, in r²SCAN at one k-point, with collinear spin from a ferromagnetic start, then relaxed each glass's atoms and volume at 0 K. So fast a quench leaves more disorder than a real glass has, and the composition may really crystallise or unmix.", "cell": "Number 2 of 4. One cell's values scatter about the glass's.", "atoms_in_the_cell": {"B": 10, "Co": 40, "Fe": 50}, "structure": {"method": "A learned potential's quench, relaxed in r²SCAN by VASP.", "cubic_cell_side_angstrom": 10.323, "positions_angstrom": {"B": [[1.34, 2.53, 0.37], [4.14, 8.19, 6.38], [0.34, 9.57, 0.24], [0.67, 4.52, 5.4], [9.73, 0.39, 7.9], [3.07, 7.41, 2.33], [9.26, 0.6, 2.88], [6.34, 9.19, 4.47], [2.95, 1.65, 6.93], [2.4, 4.64, 5.64]], "Co": [[4.61, 10.26, 9.59], [9.94, 7.61, 3.81], [10.17, 5.11, 3.74], [9.72, 0.93, 5.63], [5.58, 6.62, 7.29], [7.24, 7.89, 3.08], [4.97, 6.91, 2.14], [8.36, 3.92, 2.75], [3.32, 2.17, 4.67], [2.8, 7.0, 0.25], [3.86, 10.18, 7.42], [1.98, 4.12, 3.73], [4.28, 2.07, 8.64], [0.26, 0.99, 9.61], [6.5, 8.71, 0.99], [6.0, 8.92, 6.67], [8.3, 1.81, 9.05], [4.98, 9.15, 2.97], [10.1, 3.39, 9.67], [5.82, 3.76, 7.5], [6.32, 0.83, 8.08], [8.16, 7.33, 10.22], [1.35, 6.37, 2.43], [6.79, 5.45, 9.04], [9.09, 3.68, 5.38], [2.84, 0.27, 3.02], [10.01, 2.37, 7.51], [2.37, 2.4, 2.18], [7.11, 0.14, 2.6], [5.35, 6.86, 10.13], [7.64, 2.35, 6.71], [4.32, 9.82, 5.11], [3.38, 3.64, 7.03], [2.15, 8.52, 6.79], [5.91, 5.17, 3.4], [5.43, 4.6, 0.82], [1.32, 6.46, 5.29], [7.06, 6.05, 1.49], [4.73, 4.69, 5.5], [1.39, 0.44, 7.58]], "Fe": [[0.24, 2.28, 3.71], [7.75, 7.71, 5.52], [8.13, 9.82, 7.16], [1.46, 4.98, 10.14], [1.65, 6.8, 8.35], [2.54, 8.27, 4.28], [4.99, 1.81, 6.29], [0.42, 7.46, 0.25], [0.5, 9.86, 3.75], [6.84, 0.54, 5.47], [0.35, 3.85, 1.75], [8.72, 1.87, 1.25], [3.98, 7.9, 8.51], [3.93, 8.9, 0.94], [3.42, 5.96, 3.97], [7.1, 5.26, 6.12], [5.33, 7.22, 4.79], [1.35, 2.64, 5.96], [3.94, 5.04, 8.94], [0.58, 0.85, 1.66], [6.45, 3.28, 4.74], [4.67, 0.99, 1.5], [7.97, 7.3, 7.85], [3.59, 3.12, 0.31], [8.1, 1.91, 3.94], [8.5, 9.62, 4.34], [1.64, 8.89, 1.79], [6.27, 2.98, 9.7], [3.25, 5.18, 1.6], [8.49, 4.18, 7.99], [5.32, 1.24, 3.75], [6.45, 2.75, 1.98], [3.32, 6.26, 6.59], [0.95, 4.61, 7.51], [8.05, 5.85, 4.01], [6.32, 8.77, 8.96], [8.19, 4.29, 0.34], [9.7, 5.92, 9.07], [2.57, 0.76, 0.18], [2.07, 9.1, 9.35], [9.55, 6.06, 6.31], [4.33, 3.48, 2.96], [1.95, 2.68, 8.68], [6.7, 0.66, 0.25], [10.29, 8.69, 5.98], [9.14, 9.09, 1.75], [9.31, 6.25, 1.81], [2.04, 0.29, 5.38], [10.17, 8.54, 8.44], [8.57, 9.75, 9.68]]}}, "density": {"method": "The volume that VASP's r²SCAN gave after the learned potential's quench.", "known_error": "Against 31 measured amorphous metals it was 3% high on average, and its root-mean-square error in a change was 9%.", "g_per_cm3": 7.94}}